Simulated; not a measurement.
{"formula": "KCdRhF6", "space_group": "Imma", "property": "Bader charges", "method": {"name": "r²SCAN, with Bader's analysis of the density", "program": "our DFT code", "known_error": "In our tests on over 100 crystals, our DFT code's and VASP's mean charges of an element differed by 0.01 e in the median, and by about 0.3 e at most, in perchlorates, where our DFT code's match a calculation with all the electrons."}, "notes": ["Sites are numbered by element in the order of the structure's list, and are given only where an element's atoms differ by 0.05 e or more.", "A Bader charge is not an oxidation state: in a salt it's usually smaller, and in an alloy it also counts how the atoms share the space.", "Our own script averages the atoms' charges, and gives any maximum of the density on a bond between two like atoms of a non-metal or metalloid to those atoms.", "The remaining notes are on the crystal's structure and ground state.", "In our tests on compounds of Rh, Ir, Pd, Pt or Au with oxygen or a halogen, the gap in r²SCAN was typically 30 to 50% narrower than HSE06's, which may itself be too wide."], "values": {"mean_charges_e": {"K": 0.94, "Cd": 1.51, "Rh": 1.68, "F": -0.69}, "charges_of_unlike_sites_e": {"F1": -0.77, "F2": -0.62, "F3": -0.69}, "mean_basin_volumes_Å3": {"K": 24.7, "Cd": 14.5, "Rh": 12.2, "F": 15.9}}, "structure": {"cell": {"a": 7.461, "b": 7.525, "c": 10.837}, "sites": [["K", "4e", 0, 0.25, 0.602], ["Cd", "4c", 0.25, 0.25, 0.25], ["Rh", "4a", 0, 0, 0], ["F", "4e", 0, 0.25, 0.3531], ["F", "4e", 0, 0.25, 0.9429], ["F", "16j", 0.1933, 0.023, 0.1233]], "relaxed_in": "r²SCAN", "starting_structure": "a calculated one from the Alexandria database"}, "ground_state": {"method": "r²SCAN", "program": "our DFT code", "energy_above_hull_meV_per_atom": 60, "magnetic_order": "none"}, "notes_on_the_results": {"notes": ["The basins leave out 4% of the cell, where the density is under 0.001 electrons per bohr³."]}, "run_times": {"this_property": ["Our DFT code, r²SCAN single point with Bader charges (18 atoms, 5×5×5 k-mesh): 35 s on 4 vCPUs (Intel Xeon)."]}}